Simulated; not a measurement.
{"formula": "Hg2Te2O7", "space_group": "C2/c", "property": "relaxed structure and formation energy", "method": {"name": "r²SCAN", "program": "our DFT code", "known_error": "On oxides and halides in our tests, it missed measured formation enthalpies by 0.07 eV per atom and volumes by 1% on average. Its competing phases and elements may have used any of our builds. Put on one zero, their energies agreed within 0.13 meV per atom in nine of ten, but about one magnetic run in fifty ended in another state."}, "notes": ["A learned potential took the relaxation's first steps, and DFT finished it. No distortion of lower symmetry was looked for, except any that an order of spins or orbitals brings, so the crystal may be unstable against one.", "The values with spin–orbit coupling rest on a further run, with no atom moved. All the others leave it out. In our tests on six compounds, our DFT code and VASP differed by 0.01 eV per atom on average in the coupling's effect on the formation energy.", "The hull is built from a list of measured and predicted phases of these elements, in the same method. Most of those were relaxed by a learned potential and then loosely by DFT, which in a few left the potential's cell as it was.", "A label such as Hg1 counts that element's sites, in the structure's order.", "The gap in r²SCAN is typically 20 to 30% too narrow, by our tests."], "structure": {"cell": {"a": 13.029, "b": 7.443, "c": 13.462, "beta": 112.71}, "sites": [["Hg", "4c", 0.25, 0.25, 0], ["Hg", "4d", 0.25, 0.25, 0.5], ["Hg", "4e", 0, 0.2017, 0.25], ["Hg", "4e", 0, 0.7255, 0.25], ["Te", "4a", 0, 0, 0], ["Te", "4b", 0, 0.5, 0], ["Te", "8f", 0.2269, 0.4943, 0.2556], ["O", "8f", 0.0393, 0.2512, 0.545], ["O", "8f", 0.0568, 0.4416, 0.1524], ["O", "8f", 0.0672, 0.0178, 0.397], ["O", "8f", 0.1437, 0.07, 0.1046], ["O", "8f", 0.147, 0.4754, 0.0017], ["O", "8f", 0.1682, 0.295, 0.7978], ["O", "8f", 0.1907, 0.3045, 0.3302]], "relaxed_in": "r²SCAN", "before_relaxation": {"source": "a measured one from the Crystallography Open Database", "space_group": "C2/c", "cell": {"a": 12.91, "b": 7.407, "c": 13.256, "beta": 112.04}, "sites": [["Hg", "4c", 0.25, 0.25, 0], ["Hg", "4d", 0.25, 0.25, 0.5], ["Hg", "4e", 0, 0.2087, 0.25], ["Hg", "4e", 0, 0.7352, 0.25], ["Te", "4a", 0, 0, 0], ["Te", "4b", 0, 0.5, 0], ["Te", "8f", 0.2262, 0.4965, 0.255], ["O", "8f", 0.0399, 0.2506, 0.5438], ["O", "8f", 0.0558, 0.4452, 0.1536], ["O", "8f", 0.0656, 0.0153, 0.3942], ["O", "8f", 0.1435, 0.0694, 0.1033], ["O", "8f", 0.1476, 0.4768, 0.0024], ["O", "8f", 0.1696, 0.2944, 0.8003], ["O", "8f", 0.1914, 0.303, 0.3293]]}}, "values": {"formation_energy_eV_per_atom": -0.829, "energy_above_hull_meV_per_atom": 6, "cohesive_energy_eV_per_atom": 3.13, "band_gap_eV": 2.19, "gap_is_direct": true, "least_direct_gap_eV": 2.19, "density_g_per_cm3": 8.48, "volume_Å3_per_atom": 13.69, "magnetic_order": "none", "formation_energy_with_spin_orbit_eV_per_atom": -0.812, "band_gap_with_spin_orbit_eV": 2.15, "least_direct_gap_with_spin_orbit_eV": 2.15, "dimensions_of_bonding": 3, "is_polar": false, "nearest_neighbours_Å": {"Te–O": 1.9, "Hg–O": 2.04}, "neighbours": {"Hg1": "6 O (2 at 2.15, 2 at 2.53 and 2 at 2.68 Å, the nearest two 180° apart) [2 more O at 3.00 Å]", "Hg2": "6 O (2 at 2.15, 2 at 2.45 and 2 at 2.83 Å, the nearest two 180° apart) [2 more O at 3.03 Å]", "Hg3": "6 O (2 at 2.28, 2 at 2.42 and 2 at 2.49 Å)", "Hg4": "6 O (2 at 2.04, 2 at 2.74 and 2 at 2.84 Å, the nearest two 171° apart) [2 more O at 3.00 Å]", "Te1 and Te2": "6 O at 1.91 to 1.97 Å [TeO₆ octahedron, angles 86 to 94°]", "Te3": "4 O at 1.90 to 2.15 Å", "O1": "2 Te at 1.95 and 1.97 Å (143° apart)", "O2": "2 Te at 1.94 and 2.15 Å (121° apart) and 2 Hg at 2.49 and 2.74 Å", "O3": "1 Te at 1.91 Å and 3 Hg (1 at 2.28, 1 at 2.83 and 1 at 2.84 Å)", "O4": "2 Te at 1.93 and 2.06 Å (144° apart) and 1 Hg at 2.68 Å", "O5, O6 and O7": "1 Te at 1.90 to 1.92 Å and 2 Hg (1 at 2.04 to 2.15 and 1 at 2.42 to 2.53 Å)"}, "shortest_distances_of_other_pairs_Å": {"Hg–Hg": 3.54}, "lowest_mixture_of_other_formulas": [{"formula": "Hg3TeO6", "space_group": "Ia-3", "share_of_atoms": 0.606, "formation_energy_eV_per_atom": -0.708, "structure_is_from": "the Materials Project"}, {"formula": "Te4O9", "space_group": "R-3", "share_of_atoms": 0.394, "formation_energy_eV_per_atom": -1.032, "structure_is_from": "the Materials Project"}], "energy_above_that_mixture_meV_per_atom": 6}, "measured": ["Measured at an unlisted temperature: a = 12.910 Å, b = 7.407 Å, c = 13.256 Å and β = 112.04° (Zeitschrift für Kristallographie 218, 691, 2003; COD 8104094). The relaxed volume is 2.5% larger. In the measured cell, the relaxed fractional coordinates put every atom within 0.08 Å of its measured place.", "Measured: volume 13.35 Å³/atom (diffraction)."], "notes_on_the_results": {"notes": ["Through its 6 O, each Hg shares edges with 0 to 4 Hg and 0 to 2 Te, and corners with 0 to 4 Hg (Hg–O–Hg 107 to 141°) and 4 to 6 Te. Through their 6 O, Te1 and Te2 each share corners with 8 Hg and 4 Te (Te–O–Te 121 to 144°). Through its 4 O, Te3 shares edges with 3 Hg, and corners with 1 Hg and 2 Te (Te–O–Te 121 to 144°).", "The formation energy is relative to solid Hg, trigonal Te and O₂ molecules.", "Another structure of this formula, one from the Materials Project in space group Aea2, lies 2 meV per atom below the crystal, which counts as a tie, and has nearly the same volume.", "The relaxed crystal is itself among the listed phases, one from the Materials Project, and the Materials Project or the COD lists a sample in its space group.", "No moments survive from a start with parallel spins.", "The band gap is direct, at Γ."]}, "run_times": {"relaxation_and_ground_state": ["The learned potential PET-MAD, first guess at the structure, which DFT may not use (44 atoms): 14 s on 4 vCPUs (Intel Xeon).", "Our DFT code, r²SCAN single point, 2 runs (44 atoms): 16 s (15 k-points, spin-polarised) and 18 s (64 k-points) on 16 vCPUs (AMD EPYC).", "Our DFT code, r²SCAN single point (44 atoms, 15 k-points): 19 s on 4 vCPUs (AMD EPYC).", "Our DFT code, r²SCAN relaxation (44 atoms, 15 k-points, 8 steps): 21 s on 16 vCPUs (AMD EPYC).", "Our DFT code, r²SCAN single point with band energies, 2 runs (44 atoms, 15 k-points): 12 s (bands at 12 k-points) and 22 s (bands at 54 k-points) on 16 vCPUs (AMD EPYC).", "Our DFT code, r²SCAN+SOC single point with band energies (44 atoms, 15 k-points, bands at 11 k-points): 45 s on 16 vCPUs (AMD EPYC).", "Together these used 38 vCPU-minutes."]}}